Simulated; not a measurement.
{"formula": "Rh5PtGa4", "space_group": "P4/mmm", "property": "plasma frequency and Fermi velocity", "method": {"name": "r²SCAN", "program": "The DFT code and BoltzTraP2 26.3.1", "known_error": "In our tests on 28 metals, its plasma frequencies missed the measured ones by 13% in the median and were mostly too high, most of all in the magnets Fe and FeSn, at 1.7 and 2.6 times the measured."}, "notes": ["BoltzTraP2 interpolated the bands from 952 irreducible k-points. The sums over the Fermi surface are at 300 K, without spin–orbit coupling. The plasma frequency is Drude's, unscreened. All electrons are taken to have one mean free path λ, which isn't calculated. Correlations that make electrons heavier are left out.", "These are the figures of the magnetic order that is given, and can change much with that order."], "caution": "The crystal's structure or ground state is in some doubt; see the notes after the results.", "values": {"plasma_frequency_eV": 4.0, "rms_fermi_velocity_1e5_m_per_s": 3.78, "resistivity_times_mean_free_path_1e-16_ohm_m2": 13.8, "lowest_plasma_frequency_eV": 2.49, "highest_plasma_frequency_eV": 4.57, "resistivity_times_mean_free_path_along_best_axis_1e-16_ohm_m2": 10.5, "resistivity_times_mean_free_path_along_worst_axis_1e-16_ohm_m2": 39.3, "spin_polarisation_of_current_percent": 3}, "structure": {"cell": {"a": 2.961, "c": 15.717}, "sites": [["Rh", "1a", 0, 0, 0], ["Rh", "2g", 0, 0, 0.191], ["Rh", "2g", 0, 0, 0.3811], ["Pt", "1d", 0.5, 0.5, 0.5], ["Ga", "2h", 0.5, 0.5, 0.0974], ["Ga", "2h", 0.5, 0.5, 0.2933]], "relaxed_in": "r²SCAN", "starting_structure": "a calculated one from the Alexandria database"}, "ground_state": {"method": "r²SCAN", "program": "dft", "energy_above_hull_meV_per_atom": 29, "magnetic_order": "ferromagnetic", "kind_of_order_is_decided_in_this_method": false}, "notes_on_the_results": {"notes": ["The plasma frequency is 4.57 eV in the ab plane and 2.49 along c, with a root mean square of 4.00.", "The resistivity times λ is 10.5 × 10⁻¹⁶ Ω m² in the ab plane and 39.3 along c, with a harmonic mean of 13.8.", "The mean plasma frequency is 2.87 eV for the majority spin and 2.78 eV for the minority spin, which add in squares. In these sums the two spins have 0.21 and 0.38 states per eV and atom, with root-mean-square velocities of 4.60 and 3.26 × 10⁵ m/s. With one relaxation time, the current's spin polarisation is 3%, in favour of the majority spin.", "The remaining notes are on the crystal's structure and ground state.", "The magnetic order is undecided, since the lowest states are too close to rank with confidence. DFT often gives a metal weak moments that the real one lacks, so this one's may not be real.", "Spin–orbit coupling takes the ground state's largest spin moment from 0.21 to 0.03 μB."]}, "run_times": {"this_property": ["r²SCAN single point with band energies, 8 runs (10 atoms, 676 k-points, spin-polarised): from 19 s (bands at 63 k-points) to 34 s (bands at 320 k-points) on 16 vCPUs (AMD EPYC), summing to 3.9 min.", "BoltzTraP2, band interpolation and Boltzmann transport, 4 runs (10 atoms): from 9 s (24 bands, 63 irreducible k-points) to 22 s (30 bands, 952 irreducible k-points) on 4 vCPUs (AMD EPYC), summing to 55 s.", "Together these used 66 vCPU-minutes."]}}